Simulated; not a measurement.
{"formula": "LaCuMnSe3", "space_group": "P2_1/m", "property": "band gap", "method": {"name": "HSE06, without phonons or spin–orbit coupling", "program": "dft", "known_error": "In our tests on 44 magnetic insulators of 3d metals, HSE06 missed the measured gap, mostly an edge of absorption, by 0.7 eV on average, and was usually too wide."}, "notes": ["Whether the gap is direct is judged in the zone of the magnetic cell, which is twice as large as the crystal's primitive cell and folds its bands.", "The remaining notes are on the crystal's structure and ground state.", "r²SCAN can choose the wrong magnetic order, or give one to a crystal that really has none."], "values": {"band_gap_eV": 1.54, "gap_type": "indirect", "least_direct_gap_eV": 1.6}, "structure": {"cell": {"a": 7.999, "b": 4.011, "c": 8.756, "beta": 103.53}, "sites": [["La", "2e", 0.1911, 0.25, 0.244], ["Cu", "2e", 0.0772, 0.25, 0.5791], ["Mn", "2e", 0.6646, 0.25, 0.1546], ["Se", "2e", 0.1014, 0.25, 0.8641], ["Se", "2e", 0.5657, 0.25, 0.8433], ["Se", "2e", 0.7589, 0.25, 0.4765]], "relaxed_in": "r²SCAN", "starting_structure": "a calculated one from the Alexandria database"}, "ground_state": {"method": "r²SCAN", "program": "dft", "energy_above_hull_meV_per_atom": 24, "band_gap_eV": 1.01, "magnetic_order": "antiferromagnetic"}, "run_times": {"this_property": ["HSE06 single point with band energies (24 atoms, 18 k-points, bands at 6 k-points, spin-polarised): 1.7 min on 32 vCPUs (AMD EPYC)."]}}